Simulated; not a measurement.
{"formula": "Co(VO)2(PO4)2", "space_group": "P2_1/c", "property": "electronic permittivity and Born charges", "method": {"name": "HSE06 perturbation theory, with the ions held, on the structure from r²SCAN+U (U = 2.3 eV on Co and 1 eV on V), in its magnetic order and averaged over that order's domains", "program": "dft", "known_error": "In our tests of HSE06 on 15 magnetic insulators, beside four in which it gave no value or didn't finish, the electronic permittivity was typically 6% from the measured one, and no crystal's mean error was much over 10%, except in two compounds of Eu, whose values were 20 and 51% too high."}, "notes": ["The indices and the reflectance, at normal incidence, hold well below the gap and above the vibrations, and the polarisability is by Clausius and Mossotti's relation. A single permittivity is a mean over directions, and the single index and the reflectance follow from the mean electronic permittivity. The principal indices are listed lowest first, and the birefringence is their spread.", "Tensors have x along a and y in the plane of a and b, and a Born tensor is that of the atom at its site's listed position, with a row for each direction of the field. An element's sites are numbered in the structure's order.", "The structure's stability wasn't tested in HSE06.", "The remaining notes are on the crystal's structure and ground state.", "In our tests on oxides, the gap in r²SCAN with a U missed measured ones by 0.5 eV on average, and was about as often too wide as too narrow.", "r²SCAN+U can choose the wrong magnetic order, or give one to a crystal that really has none."], "structure": {"cell": {"a": 7.289, "b": 7.304, "c": 7.356, "beta": 119.97}, "sites": [["Co", "2a", 0, 0, 0], ["V", "4e", 0.2623, 0.2228, 0.4611], ["P", "4e", 0.252, 0.6234, 0.249], ["O", "4e", 0.0538, 0.7489, 0.1452], ["O", "4e", 0.2274, 0.0027, 0.9058], ["O", "4e", 0.2358, 0.1609, 0.2328], ["O", "4e", 0.2658, 0.5083, 0.0849], ["O", "4e", 0.4406, 0.7512, 0.3601]], "relaxed_in": "r²SCAN+U (U = 2.3 eV on Co and 1 eV on V)", "starting_structure": "a calculated one from the Materials Project"}, "values": {"electronic_permittivity": 3.68, "refractive_index": 1.92, "principal_refractive_indices": [1.859, 1.867, 2.021], "birefringence": 0.162, "reflectance_below_the_gap": 0.099, "electronic_polarisability_Å3_per_formula_unit": 19.1, "electronic_permittivity_tensor": [[3.49, 0, -0.06], [0, 3.46, 0], [-0.06, 0, 4.08]], "born_charges_e": [{"site": "Co", "mean": 2.34, "tensor": [[2.1, -0.05, -0.32], [0.27, 2.51, -0.17], [-0.09, 0.14, 2.4]]}, {"site": "V", "mean": 4.58, "tensor": [[4.25, 0.26, -0.16], [0.6, 3.82, 0.15], [-0.36, -0.11, 5.67]]}, {"site": "P", "mean": 4.53, "tensor": [[4.59, 0.36, 0.22], [-0.08, 4.58, 0.24], [0.38, 0.51, 4.43]]}, {"site": "O1", "mean": -2.07, "tensor": [[-2.57, 0.54, -0.71], [0.56, -1.99, 0.57], [-0.81, 0.53, -1.65]]}, {"site": "O2", "mean": -1.98, "tensor": [[-1.84, 0.53, 0.6], [0.38, -2.46, -0.66], [0.55, -0.68, -1.65]]}, {"site": "O3", "mean": -2.02, "tensor": [[-1.28, -0.02, 0.9], [-0.06, -1.05, -0.45], [1.08, -0.52, -3.73]]}, {"site": "O4", "mean": -2.06, "tensor": [[-1.42, 0.66, 0.59], [0.71, -2.6, -1.16], [0.68, -1.39, -2.15]]}, {"site": "O5", "mean": -2.15, "tensor": [[-2.78, -0.86, -1.28], [-0.93, -1.56, -0.7], [-1.48, -0.81, -2.12]]}]}, "ground_state": {"method": "r²SCAN+U", "program": "dft", "energy_above_hull_meV_per_atom": 0, "magnetic_order": "antiferromagnetic"}, "run_times": {"this_property": ["HSE06 single point (60 atoms, 8 k-points, spin-polarised): 63 min on 16 vCPUs (AMD EPYC).", "HSE06 DFPT permittivity and Born charges with their ground state (60 atoms, 8 k-points, further k-points of its own for the field's response, spin-polarised): 17 min on 32 vCPUs (AMD EPYC).", "Together these used 26 vCPU-hours."]}}